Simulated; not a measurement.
{"formula": "TlHoTe2", "space_group": "R-3m", "property": "effective masses", "method": {"name": "r²SCAN+rVV10 without spin–orbit coupling or phonons, as the bare bands' conductivity masses, averaged over each edge's carriers at 300 K", "program": "Our DFT code and BoltzTraP2 26.3.1", "known_error": "We have no test with 4f electrons in the core, and in our tests against HSE06 with spin–orbit coupling, r²SCAN's mean masses were 8% off for the electrons of 12 semiconductors and 13% off for the holes of nine, which were mostly too light."}, "notes": ["A carrier's mass is the harmonic mean over directions.", "The distance to the next band is the least at one k-point, among the states within 0.1 eV of the edge.", "Spin–orbit coupling on its heavy atoms can change the masses markedly.", "Real 4f levels, which are left out, can lie within the gap, and then take the place of a band edge.", "Coordinates of k are in the reciprocal axes of the conventional cell.", "The remaining notes are on the crystal's structure and ground state.", "Ho is calculated as trivalent, with its 4f electrons held in the core, so their moment and levels are left out. Its PAW file is pslibrary's, regenerated with an added f projector that was set by agreement with VASP.", "Without spin–orbit coupling, a narrow gap in r²SCAN+rVV10 of a compound of Sb, Te, Hg or Tl can be too wide as well as too narrow.", "With spin–orbit coupling a gap in r²SCAN+rVV10 is usually too narrow, so it needn't be nearer the real one than the gap without.", "The ground state's values with spin–orbit coupling are our DFT code's without it, plus the changes that VASP finds in r²SCAN, since our DFT code can't add it with our PAW files that hold 4f electrons in the core."], "caution": "The crystal's structure or ground state is in some doubt; see the notes after the results.", "values": {"electron_mass_mₑ": 0.55, "electron_masses_by_direction_mₑ": {"in the ab plane": 0.38, "along c": 4.5}, "electron_density_of_states_mass_mₑ": 2.9, "effective_density_of_conduction_states_at_300_K_per_cm3": 1.3e+20, "conduction_bottom_at": "near k = (0, 0.46, 1.5)", "distance_to_the_next_conduction_band_eV": 0.47, "hole_mass_mₑ": 0.22, "hole_masses_by_direction_mₑ": {"in the ab plane": 0.27, "along c": 0.15}, "hole_density_of_states_mass_mₑ": 0.22, "effective_density_of_valence_states_at_300_K_per_cm3": 2.5e+18, "valence_top_at": "zone-boundary point k = (0, 0, 1.5)", "distance_to_the_next_valence_band_eV": 0.91}, "structure": {"cell": {"a": 4.384, "c": 24.277}, "sites": [["Tl", "3a", 0, 0, 0], ["Ho", "3b", 0, 0, 0.5], ["Te", "6c", 0, 0, 0.238]], "relaxed_in": "r²SCAN+rVV10", "starting_structure": "a calculated one from the Materials Project"}, "ground_state": {"method": "r²SCAN+rVV10", "program": "our DFT code", "energy_above_hull_meV_per_atom": 0, "magnetic_order_without_4f_moments": "none"}, "notes_on_the_results": {"notes": ["The remaining notes are on the crystal's structure and ground state.", "The ground state's band edges weren't searched for again with spin–orbit coupling, so its gap with that may be too wide."]}, "run_times": {"this_property": ["Our DFT code, r²SCAN+rVV10 single point with band energies, 5 runs (4 atoms, 196 k-points): from 7 s (bands at 1 k-point) to 15 s (bands at 251 k-points) on 4 vCPUs (AMD EPYC), summing to 59 s.", "Our DFT code, r²SCAN+rVV10 single point with band energies, 2 runs (4 atoms, 196 k-points, bands at 320 k-points): 8 to 9 s each on 16 vCPUs (AMD EPYC).", "BoltzTraP2, band interpolation and Boltzmann transport (4 atoms, 2 bands, 718 irreducible k-points): 22 s on 4 vCPUs (Intel Xeon).", "Together these used 9.9 vCPU-minutes."]}}